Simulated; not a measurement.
{"fragment": "Al(CH3CH(CH2)CH3)(hfac)", "formula": "AlC9H10O2F6", "abbreviations": {"CH3CH(CH2)CH3": "isobutyl, C4H9", "hfac": "hexafluoroacetylacetonate, C5HO2F6"}, "face": "θ-CuAl₂(001)", "about": "Part of a network of reactions for the thermal atomic layer deposition of CuAl2 on itself. The slab was cut from the crystal at rev-vdW-DF2's lattice (a = 6.044, c = 4.870 Å), and is 7.1 Å thick, with its lowest 55% of atoms held and Al outermost. In rev-vdW-DF2 it had the lowest surface energy of 29 endings of 9 low-index faces that aren't polar, each in its smallest cell, at chemical potentials midway between those of the film's equilibria with its two neighbouring solids. In rev-vdW-DF2's tests of this slab with Cl, CO and an adatom, a finer k-mesh than the energies' moved an energy of adsorption by up to 0.07 eV (5.8%), a wider cell (where the site was the same) by 0.02 eV (1.8%), and more held layers by 0.10 eV (8.0%), where the percentages are of those energies' mean size. The film is taken to be this form of the crystal, though it may grow in another, or be amorphous.", "method": "Plane-wave PAW DFT. rev-vdW-DF2 made the structures and vibrations, from starts that learned potentials proposed, and r²SCAN+rVV10, optB88-vdW and RPBE are single points on those structures. optB88-vdW is close kin to rev-vdW-DF2, so their agreement shows little, and RPBE has no dispersion, so it binds large fragments too weakly. A star marks what is adsorbed. Each fragment is alone in its cell on a clean face, where a film that grows is crowded and rough. Energies are electronic, with no zero-point energy unless they say so. The slab is Al80Cu30, with its lowest 60 atoms held, in a cell of 1.83 nm² by 27.5 Å, with a dipole correction. Its k-mesh is 2×2 shifted for structures and 3×3 for energies, which are extrapolated from a Gaussian smearing of 0.2 eV. Each energy had a search for lower electronic states. rev-vdW-DF2's also tested for a magnet, and the other methods have spin only where it found one. Free molecules and solids were relaxed in rev-vdW-DF2 too, in cells and meshes of their own, and each method has one cutoff for them and the slab. Atoms count as bonded within 1.22 times the sum of their covalent radii plus 0.1 Å, and hollows of different stacking aren't told apart. Wavenumbers are with the slab held still, so by the reduced mass the stretch of a bond to one of its atoms is too low, by up to about half where that atom is much the lighter.", "search": "The learned potential PET-MAD relaxed 112 starts, which were made by docking it at random sites. It then tried 96 changes to the lowest. Another learned potential relaxed 144 more starts. DFT relaxed 4 of the proposed structures.", "known_errors": ["Against 9 binding energies of H, O and small molecules on Ru, Rh and Ir, derived from measurements, the mean absolute error was 0.33 eV (29% of the mean size) in rev-vdW-DF2, 0.49 (43%) in r²SCAN+rVV10, 0.33 (29%) in optB88-vdW and 0.29 (25%) in RPBE. In rev-vdW-DF2, all of them were too strong. RPBE's error is mostly that of NH₃ and two alkanes, which it binds too weakly or not at all. In rev-vdW-DF2, 7 differences between them of over 0.2 eV (0.61 on average) were 25% off, and 100% had the right sign. So rev-vdW-DF2 missed our pass mark (0.2 eV and 25%, with differences under 50% off and 85% right in sign). Trends between faces are barely tested. No measured case had a halogen, a precursor or a large ligand, or was on Mo or a compound.", "In all 26 whole reactions that were checked against tabulated enthalpies (of metal halides, carbonyls and RuO₄), all four methods put the way from the gaseous precursor to the film too far uphill, by a mean 1.6 to 1.9 eV a molecule (47% to 57% of the mean size). Their spread doesn't show this error, and how it's shared among the steps is unknown.", "A random 75 early fragments were searched again, about three times as hard and from another seed. In rev-vdW-DF2 that found a state over 0.1 eV lower (3% of a mean formation energy) in 6 of them, by at most 0.8 eV. The larger ones among them had had about 50 to 65 starts on PET-MAD, where later ones have 112."], "first_starts_that_became_something_else_on_PET-MAD": {"Al(CF2C(O)CHC(CF3)O)(CH3CH(CH2)CH3)* + F*": 31, "Al(CF2C(O)CHC(CF3)O)(CH3CH(CH2)CH3)F*": 5, "Al(hfac)* + CH3CH(CH2)CH3*": 3, "Al(CC(O)CHC(CF3)O)(CH3CH(CH2)CH3)F* + 2 F*": 2, "others": 8}, "formation_energy_eV": {"reaction": "Al(solid) + 9 CH4(g) + 2 H2O(g) + 6 HF(g) → Al(CH3CH(CH2)CH3)(hfac)* + 18 H2(g)", "rev-vdW-DF2": 8.0, "r²SCAN+rVV10": 8.87, "optB88-vdW": 7.27, "RPBE": 12.18, "range": "4.91 eV, 54% of their mean size (1.60 eV without RPBE)", "signs": "agree"}, "in_rev-vdW-DF2": {"bonded": "Al to 3 Al; O to 1 Al (×2); C to 1 Al", "bonds_to_the_slab_Å": {"Al1–Al(s)": [2.67, 2.89, 3.06], "O15–Al(s)": [1.93], "C19–Al(s)": [2.23], "O20–Al(s)": [1.9]}, "own_bonds_Å": {"Al1–C2": 1.97, "C2–C5": 1.54, "C5–C7": 1.53, "C5–C11": 1.53, "Al1–O15": 1.89, "O15–C16": 1.39, "C16–C17": 1.35, "C17–C19": 1.47, "Al1–O20": 1.87, "C19–O20": 1.47, "C19–C21": 1.52, "C21–F22": 1.36, "C21–F23": 1.36, "C21–F24": 1.36, "C16–C25": 1.51, "C25–F26": 1.36, "C25–F27": 1.35, "C25–F28": 1.36}, "bader_charge_e": "not given, as its basins were doubtful", "work_function_eV": {"clean": 4.06, "with_it": 4.24}, "largest_move_of_a_slab_atom_Å": 0.61, "poses_and_their_eV_above_it_on_the_structures_mesh": [["Al to 3 Al; O to 1 Al (×2); C to 1 Al", 0.0], ["Al to 3 Al; O to 1 Al (×2); C to 1 Al", 0.03], ["Al to 3 Al and 1 Cu; O to 1 Al (×2); C to 1 Al", 0.25]], "structure_Å": "Al1 0.00 0.00 2.27; C2 -0.51 -0.56 4.09; H3 0.02 0.16 4.75; H4 -0.06 -1.54 4.30; C5 -2.01 -0.57 4.41; H6 -2.13 -0.75 5.50; C7 -2.73 -1.71 3.69; H8 -3.80 -1.76 3.96; H9 -2.68 -1.57 2.59; H10 -2.27 -2.69 3.92; C11 -2.68 0.77 4.09; H12 -2.65 0.97 3.00; H13 -2.17 1.61 4.59; H14 -3.74 0.78 4.39; O15 0.02 1.88 2.08; C16 1.05 2.54 2.74; C17 2.31 2.07 2.83; H18 3.01 2.67 3.42; C19 2.86 0.83 2.26; O20 1.83 -0.14 1.89; C21 3.76 0.16 3.29; F22 3.11 -0.14 4.45; F23 4.29 -1.02 2.85; F24 4.80 0.97 3.62; C25 0.58 3.70 3.57; F26 -0.43 4.40 2.98; F27 1.58 4.57 3.84; F28 0.08 3.28 4.77; Al(s) -1.12 -0.75 -0.04; Al(s) 2.04 -0.64 0.07; Al(s) -0.24 1.99 0.18; Al(s) 3.97 1.45 0.43"}, "run_times": ["a search for a fragment's poses with the learned potential PET-MAD (138 atoms): 1,527 s on 16 vCPUs (AMD EPYC).", "relaxations with a learned potential, and not DFT (138 atoms): 40 s on one shared H100.", "rev-vdW-DF2 relaxation of a slab, 5 runs (110 to 138 atoms): 31 to 420 s each on 16 vCPUs (AMD EPYC, Intel Xeon).", "rev-vdW-DF2 single point on a slab, with a search for lower electronic states, 3 runs (110 to 138 atoms): 26 to 293 s each on 16 vCPUs (AMD EPYC).", "r²SCAN+rVV10 single point on a slab, with a search for lower electronic states, 2 runs (110 to 138 atoms): 165 to 566 s each on 16 vCPUs (AMD EPYC, Intel Xeon).", "optB88-vdW single point on a slab, with a search for lower electronic states, 2 runs (110 to 138 atoms): 61 to 86 s each on 16 vCPUs (AMD EPYC).", "RPBE single point on a slab, with a search for lower electronic states, 2 runs (110 to 138 atoms): 47 to 91 s each on 16 vCPUs (AMD EPYC).", "rev-vdW-DF2 force constants of an adsorbate by finite differences in the DFT code, 5 runs (138 atoms): 789 to 2,987 s each on 16 vCPUs (AMD EPYC, Intel Xeon)."]}